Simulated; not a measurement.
{"formula": "ScTaV2O6", "space_group": "R3", "property": "effective masses", "method": {"name": "r²SCAN+U without spin–orbit coupling or phonons, as the bare bands' conductivity masses, averaged over each edge's carriers at 300 K", "program": "The DFT code and BoltzTraP2 26.3.1"}, "notes": ["A carrier's mass is the harmonic mean over directions.", "The distance to the next band is the least at one k-point, among the states within 0.1 eV of the edge.", "A density-of-states mass is that of one band with both spins which would hold as many carriers.", "Spin–orbit coupling on its heavy atoms can change the masses markedly.", "The moments are held in their order, which a real crystal may have lost at 300 K. Another order, even of nearly the same energy, can halve or double a heavy mass.", "These masses can depend strongly on the U, and with the same U two codes differed by a quarter in one of our tests. Real carriers in such a crystal may hop as small polarons, which are left out.", "Coordinates of k are in the reciprocal axes of the conventional cell.", "The remaining notes are on the crystal's structure and ground state.", "In our tests on oxides, the gap in r²SCAN with a U missed measured ones by 0.5 eV on average, and was about as often too wide as too narrow.", "r²SCAN+U can choose the wrong magnetic order, or give one to a crystal that really has none."], "caution": "Some of these results are doubtful; see the notes after them.", "structure": {"cell": {"a": 5.225, "c": 14.32}, "sites": [["Sc", "3a", 0, 0, 0], ["Ta", "3a", 0, 0, 0.4961], ["V", "3a", 0, 0, 0.2979], ["V", "3a", 0, 0, 0.7978], ["O", "9b", 0.0304, 0.6892, 0.5613], ["O", "9b", 0.0417, 0.3651, 0.0658]], "relaxed_in": "r²SCAN+U (U = 1 eV on V)", "starting_structure": "a calculated one from the Alexandria database"}, "values": {"electron_mass_mₑ": 2.7, "electron_masses_by_direction_mₑ": {"in the ab plane": 2.2, "along c": 4.6}, "electron_density_of_states_mass_mₑ": 6.0, "effective_density_of_conduction_states_at_300_K_per_cm3": 3.7e+20, "conduction_bottom_at": "near k = (0.2, 0.36, 0.73)", "distance_to_the_next_conduction_band_of_its_spin_eV": 0.22, "distance_to_the_conduction_bottom_of_the_other_spin_eV": 0.15, "hole_mass_mₑ": 5.4, "hole_masses_by_direction_mₑ": {"in the ab plane": 8.8, "along c": 3.0}, "hole_density_of_states_mass_mₑ": 5.3, "effective_density_of_valence_states_at_300_K_per_cm3": 3.1e+20, "valence_top_at": "zone-boundary point k = (0, 0, 1.5)", "distance_to_the_next_valence_band_of_its_spin_eV": 0.04, "distance_to_the_valence_top_of_the_other_spin_eV": 0.02}, "ground_state": {"method": "r²SCAN+U", "program": "dft", "energy_above_hull_meV_per_atom": 6, "magnetic_order": "ferrimagnetic"}, "notes_on_the_results": {"notes": ["The remaining notes are on the crystal's structure and ground state.", "The lowest calculated mixture of competing phases rests on the fitted energy of V, with which that metal's compounds are usually off by 0.1 eV for each of its atoms, and seldom by over 0.3. Alloys and other metal-rich compounds of V are left out in r²SCAN+U, and one of them might lower the mixture.", "Its opposed V moments are equal, as in an antiferromagnet, and it counts as ferrimagnetic only because no symmetry relates their sites."], "on_the_method": {"known_error": "We have no test on magnets or on bands as narrow as its holes', whose masses depend strongly on the functional and the U, and whose real carriers often hop as small polarons."}}, "run_times": {"this_property": ["r²SCAN+U single point with band energies, 5 runs (10 atoms, 7×7×7 k-mesh, spin-polarised): from 15 s (bands at 78 k-points) to 29 s (bands at 320 k-points) on 16 vCPUs (AMD EPYC), summing to 1.9 min.", "r²SCAN+U single point with band energies (10 atoms, 7×7×7 k-mesh, bands at 1 k-point, spin-polarised): 31 s on 4 vCPUs (AMD EPYC).", "BoltzTraP2, band interpolation and Boltzmann transport (10 atoms, 12 bands, 596 irreducible k-points): 15 s on 4 vCPUs (AMD EPYC).", "Together these used 33 vCPU-minutes."]}}